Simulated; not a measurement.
{"molecule": "OSiMe3", "what": "The cross section and rate for the ionisation of trimethylsiloxyl radical by electrons, with its polarisability, in the gas", "formula": "C3H9OSi", "smiles": "C[Si](C)(C)[O]", "about": "Each species is calculated as one molecule in vacuum, in its lowest form found. Molecules are chosen to fill series, and some have never been made.", "method": {"structure": "The lowest form found of the neutral, a doublet, from starts that the learned potential OrbMol-v2 proposed. It was relaxed in ωB97X-D3(BJ), in PySCF.", "cross_section": "The binary-encounter-Bethe (BEB) model of Kim and Rudd (Phys. Rev. A 50, 3954), a formula with no fitted constant, on the binding and kinetic energies of Hartree–Fock orbitals from PySCF 2.15.1. Those are in def2-TZVP. The level with the largest share (62%) of the orbital that ωB97X-D3(BJ)'s ion lacks is moved to ωB97M-V's vertical ionisation energy, as is any that lies above that, and the others keep Hartree–Fock's energies, which are often too deep. The rates depend strongly on those levels, so they're rougher than the peak. It's the total over all the ions that a collision gives, but leaves out excitation followed by autoionisation. Orbitals of like energies are listed together. Atoms beyond Ne have that basis uncontracted, and SBKJC core potentials, after Huo and Kim (Chem. Phys. Lett. 319, 576). Ionisation from those cores is left out.", "on_G₀W₀'s_levels": "The same sum, on ωB97X-D3(BJ)'s orbitals in that basis, with their binding energies from PySCF's G₀W₀ (density-fitted, by analytic continuation), and with no level moved. Each estimates a band of the photoelectron spectrum, without spin–orbit coupling, though beyond about 20 eV a real band often breaks up into satellites. Levels that DFT puts deeper than 40 eV only keep DFT's energies, and are marked so. A level's make-up is Löwdin's, in the free atoms' orbitals. Each spin has levels of its own, which only roughly stand for the ion's multiplets.", "dipole_and_polarisability": "ωB97M-V without its VV10 term, in PySCF, with all electrons in x2c-TZVPPall and diffuse functions. The polarisability is the electronic part alone, from the dipole in small static fields."}, "checks_against_measurements": ["On 13 measured peak cross sections of main-group molecules (etchants, CO2 and halides of Si, Ga, Ge and Sn), BEB on Hartree–Fock's levels is off by a mean of 1.54 Å² (20.6%), and it misses the limits that were set beforehand (20% in values, 50% in their differences, and 85% of those with the right sign). Its mean signed error is -9.8%, and its largest is 3.71 Å². Its differences between related molecules are 38% off, and 10 of the 11 that are clearly not zero have the right sign. On those 13, BEB on G₀W₀'s levels is off by 22.7%, and misses the limits too. On 7 more (alcohols, oxides of nitrogen and C2H2), which are too few to judge, the two are off by 12.5% and 20.6%, or 16.1% and 19.5% with a rough value for SiMe4.", "The rates, and the cross sections away from the peak, aren't checked.", "On 240 measured photoelectron bands up to 20 eV, of 50 small closed-shell molecules with no metal (matched in order), G₀W₀ is off by a mean of 0.24 eV (1.6%) and at most 1.0 eV, which passes the limit of 3% that was set beforehand. On 58 measured first bands of closed shells, many with heavy atoms, G₀W₀ is off by a mean of 0.15 eV (1.3%) and at most 0.5 eV, which passes the limit of 3% that was set beforehand. Radicals' aren't checked.", "On 16 measured polarisabilities (of hydrides, halides, three metallocenes and OsO4), ωB97M-V is off by a mean of 0.31 Å³ (3.6%), which passes the limit of 6% that was set beforehand, as do its trends. It had no case like this one, so this counts as unchecked."], "vertical_ionisation_energy_eV": {"ωB97M-V": 10.15, "PBE0-D3(BJ)": 9.84, "r²SCAN-D4": 9.59, "B2GP-PLYP-D3(BJ)": 10.2, "CCSD(T)": 10.27}, "Hartree–Fock_orbitals_[binding_eV,kinetic_eV,electrons]": [[11.6, 37.3, 1, "moved to the ionisation energy"], [11.9, 32.1, 2], [12.1, 28.1, 1], [13.7, 46.0, 2], [14.4, 41.5, 2], [14.7, 27.3, 3], [15.0, 26.4, 2], [15.1, 30.7, 1], [15.5, 25.0, 3], [15.8, 26.2, 2], [15.8, 34.1, 1], [17.5, 34.0, 1], [17.6, 58.8, 1], [18.1, 41.5, 1], [25.3, 33.0, 4], [26.4, 30.3, 2], [32.4, 71.2, 1], [36.6, 78.3, 1], [305.0, 435.9, 6], [560.0, 794.6, 2]], "BEB_cross_section_Å²": {"12 eV": 0.12, "15 eV": 0.815, "20 eV": 3.62, "30 eV": 7.89, "50 eV": 11.6, "70 eV": 12.5, "100 eV": 12.3, "200 eV": 9.8, "500 eV": 5.77, "1000 eV": 3.5}, "its_peak": {"eV": 78, "Å²": 12.5}, "BEB_rate_coefficient_for_Maxwellian_electrons_m³_per_s": {"kT = 2 eV": {"value": 1.4e-16, "with_the_methods'_highest_and_lowest_ionisation_energies": [1.4e-16, 1.6e-16]}, "kT = 3 eV": {"value": 1.5e-15, "with_the_methods'_highest_and_lowest_ionisation_energies": [1.5e-15, 1.6e-15]}, "kT = 5 eV": {"value": 1.2e-14, "with_the_methods'_highest_and_lowest_ionisation_energies": [1.2e-14, 1.3e-14]}, "kT = 10 eV": {"value": 7.6e-14, "with_the_methods'_highest_and_lowest_ionisation_energies": [7.6e-14, 7.7e-14]}}, "on_G₀W₀'s_levels": {"G₀W₀_levels_[binding_eV,kinetic_eV,electrons,make-up]": [[10.6, 46.3, 1, "44% O 2p, 42% C 2p"], [10.9, 41.2, 1, "54% C 2p, 28% O 2p"], [11.2, 35.3, 1, "64% C 2p"], [11.5, 29.1, 1, "64% C 2p"], [12.3, 42.0, 1, "45% O 2p, 32% C 2p"], [12.6, 49.2, 2, "60% O 2p, 23% C 2p"], [13.1, 49.0, 1, "55% O 2p, 29% C 2p"], [13.8, 42.5, 1, "37% O 2p, 35% C 2p"], [13.9, 27.4, 2, "59% C 2p, 39% H 1s"], [14.2, 26.9, 3, "58% C 2p, 36% H 1s"], [14.5, 29.0, 1, "55% C 2p, 32% H 1s"], [14.8, 25.3, 4, "56% C 2p, 32% H 1s"], [14.9, 29.5, 1, "49% C 2p, 26% H 1s"], [15.0, 36.2, 1, "39% C 2p, 32% O 2p"], [16.1, 31.4, 2, "40% C 2p, 22% O 2p"], [22.4, 33.9, 4, "52% C 2s, 37% H 1s"], [23.2, 31.2, 2, "49% C 2s, 32% H 1s"], [28.5, 72.1, 1, "78% O 2s"], [30.4, 76.9, 1, "82% O 2s"], [279.1, 435.5, 6, "99% C 1s", "DFT's"], [523.5, 793.9, 2, "100% O 1s", "DFT's"]], "BEB_cross_section_Å²": {"12 eV": 0.173, "15 eV": 1.24, "20 eV": 4.56, "30 eV": 9.3, "50 eV": 13.2, "70 eV": 14.0, "100 eV": 13.7, "200 eV": 10.8, "500 eV": 6.33, "1000 eV": 3.83}, "its_peak": {"eV": 74, "Å²": 14.0}, "BEB_rate_coefficient_for_Maxwellian_electrons_m³_per_s": {"kT = 2 eV": 1.9e-16, "kT = 3 eV": 2e-15, "kT = 5 eV": 1.5e-14, "kT = 10 eV": 9e-14}, "agreement": "Its first level, at 10.63 eV, is 5% above ωB97M-V's vertical ionisation energy. Its peak is 12% above that on Hartree–Fock's levels, and its rate at kT = 3 eV is 30% above theirs."}, "in_ωB97M-V": {"dipole_moment_D": 2.23, "mean_polarisability_Å³": 10.4}, "atoms_in_ωB97X-D3(BJ)_Å": "C 0.000 0.000 0.000; Si -0.024 -1.618 -0.927; C 1.714 -2.248 -1.178; C -1.104 -2.888 -0.075; O -0.806 -1.441 -2.404; H 0.558 0.768 -0.558; H 0.489 -0.124 0.980; H -1.021 0.375 0.168; H 2.313 -1.534 -1.764; H 2.217 -2.391 -0.208; H 1.712 -3.211 -1.712; H -1.133 -3.832 -0.639; H -2.133 -2.520 0.049; H -0.687 -3.095 0.925", "run_times": ["ωB97X-D3(BJ) relaxations of a neutral species, with its vibrations, and its single points in four functionals and with spin–orbit coupling, and its ions at that structure, its Hartree–Fock orbitals and its dipole in small fields, in PySCF (14 atoms): 1,105 s on 4 vCPUs (AMD EPYC).", "ωB97X-D3(BJ) single points of a neutral and its cation, with the neutral's Hartree–Fock orbitals and G0W0 levels, in PySCF (14 atoms): 63 s on 4 vCPUs (AMD EPYC)."]}